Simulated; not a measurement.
{"formula": "CaTeO4", "space_group": "Pbcn", "property": "band gap", "method": {"name": "HSE06, without phonons or spin–orbit coupling, but for the values that name the coupling", "program": "dft"}, "notes": ["The change that spin–orbit coupling makes to the gap is from HSE06 made self-consistent with it."], "caution": "The crystal's structure or ground state is in some doubt; see the notes after the results.", "structure": {"cell": {"a": 5.233, "b": 12.689, "c": 5.005}, "sites": [["Ca", "4c", 0, 0.1697, 0.25], ["Te", "4c", 0, 0.4278, 0.25], ["O", "8d", 0.2021, 0.4559, 0.572], ["O", "8d", 0.2198, 0.327, 0.1159]], "relaxed_in": "r²SCAN", "starting_structure": "a calculated one from the Materials Project"}, "values": {"band_gap_eV": 4.35, "gap_type": "direct", "valence_top_at": "Γ", "conduction_bottom_at": "Γ", "least_direct_gap_eV": 4.35, "band_gap_with_spin_orbit_eV": 4.36, "least_direct_gap_with_spin_orbit_eV": 4.36}, "ground_state": {"method": "r²SCAN", "program": "dft", "energy_above_hull_meV_per_atom": 0, "band_gap_eV": 3.22, "band_gap_with_spin_orbit_eV": 3.22, "magnetic_order": "none"}, "notes_on_the_results": {"notes": ["The remaining notes are on the crystal's structure and ground state.", "Learned potentials relaxed some other structures of this formula and put them higher, and DFT didn't calculate them, so one may still be lower."], "on_the_method": {"known_error": "In our tests on crystals other than halides to which it gave 4 to 6 eV, HSE06 missed 14 measured band gaps by 0.4 eV on average, nearly always too narrow, and 28 edges of absorption by as much, either way."}}, "run_times": {"this_property": ["HSE06 single point, 2 runs (24 atoms): 13 s (12 k-points) and 21 s (18 k-points) on 16 vCPUs.", "HSE06+SOC single point (24 atoms, 12 k-points): 85 s on 16 vCPUs (AMD EPYC).", "Together these used 32 vCPU-minutes."]}}